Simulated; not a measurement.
{"formula": "Cs3MgZn2F9", "space_group": "P-3m1", "property": "spin–orbit splittings at the band edges", "method": {"name": "r²SCAN with spin–orbit coupling", "program": "dft", "known_error": "In our tests on 11 semiconductors with no atom heavier than tellurium, r²SCAN's split-off energies were typically 5% under the measured ones (in Carrier and Wei, arXiv:cond-mat/0403409), while its gaps are usually too narrow, and its spin splittings have had only one test against measurement (Sakano et al., arXiv:1205.3005)."}, "notes": ["The bands, and so the gap, were made self-consistent with spin–orbit coupling, with no atom moved.", "The crystal has an inversion, which with time reversal keeps every level twofold, so no band's spins are split.", "The remaining notes are on the crystal's structure and ground state.", "The gap of a halide in r²SCAN is typically 25 to 35% too narrow, by our tests."], "structure": {"cell": {"a": 5.951, "c": 7.29}, "sites": [["Cs", "1a", 0, 0, 0], ["Cs", "2d", "1/3", "2/3", 0.3313], ["Mg", "1b", 0, 0, 0.5], ["Zn", "2d", "1/3", "2/3", 0.8301], ["F", "3e", 0.5, 0, 0], ["F", "6i", 0.1654, 0.8346, 0.6645]], "relaxed_in": "r²SCAN", "starting_structure": "a calculated one from the Alexandria database"}, "values": {"r²SCAN_gap_without_the_coupling_eV": 5.63, "r²SCAN_gap_with_the_coupling_eV": 5.62, "valence_top_at": "A", "conduction_bottom_at": "Γ", "valence_spin_splitting_meV": 0, "valence_spin_splitting_coefficient_α_eV_Å": 0, "conduction_spin_splitting_meV": 0, "conduction_spin_splitting_coefficient_α_eV_Å": 0}, "ground_state": {"method": "r²SCAN", "program": "dft", "energy_above_hull_meV_per_atom": 45, "magnetic_order": "none"}, "notes_on_the_results": {"notes": ["Without the coupling, neither edge is a threefold level that lies clear of the other bands, so no split-off energy is given."]}, "run_times": {"this_property": ["r²SCAN+SOC single point with band energies (15 atoms, 4×4×4 k-mesh, with a search for the band edges over many further k-points): 9 s on 16 vCPUs (Intel Xeon)."]}}